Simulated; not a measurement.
{"molecule": "RuH(PF3)", "what": "The cross section and rate for the ionisation of hydrido(trifluorophosphine)ruthenium by electrons, with its polarisability, in the gas", "formula": "HF3PRu", "ligands": {"PF3": "trifluorophosphine"}, "about": "Each species is calculated as one molecule in vacuum, in its lowest form found. Molecules are chosen to fill series, and some have never been made.", "series": ["The ions of MH(PF3), in the gas", "The ions of RuHₙ(PF3), in the gas", "The ions of RuH(PF3)ₙ, in the gas"], "method": {"structure": "The lowest form found of the neutral, a doublet, from starts that the learned potential OrbMol-v2 proposed. It was relaxed in ωB97X-D3(BJ), in PySCF.", "cross_section": "The binary-encounter-Bethe (BEB) model of Kim and Rudd (Phys. Rev. A 50, 3954), a formula with no fitted constant, on the binding and kinetic energies of Hartree–Fock orbitals from PySCF 2.15.1. Those are in def2-TZVP. The level with the largest share (98%) of the orbital that ωB97X-D3(BJ)'s ion lacks is moved to ωB97M-V's vertical ionisation energy, as is any that lies above that, and the others keep Hartree–Fock's energies, which are often too deep. The rates depend strongly on those levels, so they're rougher than the peak. It's the total over all the ions that a collision gives, but leaves out excitation followed by autoionisation. Orbitals of like energies are listed together. Atoms beyond Ne have that basis uncontracted, and SBKJC core potentials, after Huo and Kim (Chem. Phys. Lett. 319, 576). Ionisation from those cores is left out.", "on_G₀W₀'s_levels": "The same sum, on ωB97X-D3(BJ)'s orbitals in that basis, with their binding energies from PySCF's G₀W₀ (density-fitted, by analytic continuation), and with no level moved. Each estimates a band of the photoelectron spectrum, without spin–orbit coupling, though beyond about 20 eV a real band often breaks up into satellites. Levels that DFT puts deeper than 40 eV only keep DFT's energies, and are marked so. A level's make-up is Löwdin's, in the free atoms' orbitals. Each spin has levels of its own, which only roughly stand for the ion's multiplets.", "dipole_and_polarisability": "ωB97M-V without its VV10 term, in PySCF, with all electrons in x2c-TZVPPall and diffuse functions. The polarisability is the electronic part alone, from the dipole in small static fields."}, "checks_against_measurements": ["On 1 measured peak cross section of a transition metal's compound, BEB on Hartree–Fock's levels is off by 0.30 Å² (2.0%), but that is too few to judge. BEB on G₀W₀'s levels is off by 9.7%.", "The rates, and the cross sections away from the peak, aren't checked.", "On 23 measured first photoelectron bands of transition metals' compounds (mostly closed shells), G₀W₀ is off by a mean of 0.25 eV (2.6%) and at most 0.7 eV, which passes the limit of 5% that was set beforehand. Their deeper levels aren't checked.", "On 16 measured polarisabilities (of hydrides, halides, three metallocenes and OsO4), ωB97M-V is off by a mean of 0.31 Å³ (3.6%), which passes the limit of 6% that was set beforehand, as do its trends. It had no case like this one, so this counts as unchecked."], "vertical_ionisation_energy_eV": {"ωB97M-V": 8.11, "PBE0-D3(BJ)": 8.09, "r²SCAN-D4": 8.11, "B2GP-PLYP-D3(BJ)": 8.25, "CCSD(T)": 8.21}, "Hartree–Fock_orbitals_[binding_eV,kinetic_eV,electrons]": [[9.7, 47.7, 1], [9.8, 64.7, 1, "moved to the ionisation energy"], [10.1, 59.5, 2], [10.4, 64.6, 1], [10.7, 61.8, 1], [11.1, 63.3, 1], [11.7, 27.3, 1], [11.9, 39.0, 1], [14.1, 49.8, 1], [14.5, 54.1, 1], [17.6, 90.8, 2], [17.9, 88.4, 4], [19.2, 81.5, 4], [20.5, 68.3, 2], [21.0, 74.7, 4], [24.5, 63.0, 2], [44.0, 104.8, 4], [45.4, 92.8, 2], [57.5, 59.8, 2], [58.9, 59.2, 2], [60.1, 59.2, 2], [85.2, 37.0, 1], [87.0, 36.8, 1], [716.2, 1013.4, 6]], "BEB_cross_section_Å²": {"10 eV": 0.144, "12 eV": 0.715, "15 eV": 1.92, "20 eV": 3.81, "30 eV": 7.12, "50 eV": 10.2, "70 eV": 11.2, "100 eV": 11.4, "200 eV": 9.84, "500 eV": 6.21, "1000 eV": 3.89}, "its_peak": {"eV": 92, "Å²": 11.5}, "BEB_rate_coefficient_for_Maxwellian_electrons_m³_per_s": {"kT = 2 eV": {"value": 3.7e-16, "with_the_methods'_highest_and_lowest_ionisation_energies": [3.6e-16, 3.7e-16]}, "kT = 3 eV": {"value": 2.6e-15, "with_the_methods'_highest_and_lowest_ionisation_energies": [2.5e-15, 2.6e-15]}, "kT = 5 eV": {"value": 1.5e-14, "with_the_methods'_highest_and_lowest_ionisation_energies": [1.5e-14, 1.5e-14]}, "kT = 10 eV": {"value": 7.4e-14, "with_the_methods'_highest_and_lowest_ionisation_energies": [7.4e-14, 7.4e-14]}}, "on_G₀W₀'s_levels": {"G₀W₀_levels_[binding_eV,kinetic_eV,electrons,make-up]": [[7.9, 63.5, 1, "100% Ru 4d"], [8.4, 63.9, 1, "100% Ru 4d"], [8.5, 53.9, 1, "68% Ru 4d"], [8.8, 59.5, 2, "87% Ru 4d"], [9.3, 61.3, 2, "90% Ru 4d"], [11.4, 32.9, 1, "53% H 1s, 35% Ru 4d"], [11.5, 37.0, 1, "46% H 1s, 45% Ru 4d"], [12.9, 59.7, 2, "37% F 2p, 26% Ru 4d"], [15.1, 92.9, 2, "100% F 2p"], [15.6, 88.5, 4, "96% F 2p"], [16.7, 81.7, 4, "98% F 2p"], [17.9, 63.0, 2, "74% F 2p"], [18.7, 75.2, 4, "82% F 2p"], [21.9, 63.1, 2, "58% F 2p, 24% P 3s"], [37.5, 105.5, 4, "88% F 2s"], [39.0, 90.3, 2, "75% F 2s"], [51.5, 59.8, 3, "99% Ru 4p", "DFT's"], [52.4, 59.8, 3, "99% Ru 4p", "DFT's"], [75.3, 37.2, 2, "97% Ru 4s", "DFT's"], [674.2, 1012.8, 6, "100% F 1s", "DFT's"]], "BEB_cross_section_Å²": {"8 eV": 0.0034, "10 eV": 0.565, "12 eV": 1.46, "15 eV": 2.94, "20 eV": 5.46, "30 eV": 9.3, "50 eV": 12.6, "70 eV": 13.7, "100 eV": 13.7, "200 eV": 11.6, "500 eV": 7.25, "1000 eV": 4.51}, "its_peak": {"eV": 86, "Å²": 13.8}, "BEB_rate_coefficient_for_Maxwellian_electrons_m³_per_s": {"kT = 2 eV": 7.1e-16, "kT = 3 eV": 4.3e-15, "kT = 5 eV": 2.2e-14, "kT = 10 eV": 1e-13}, "agreement": "Its first level, at 7.95 eV, is 2% below ωB97M-V's vertical ionisation energy. Its peak is 21% above that on Hartree–Fock's levels, and its rate at kT = 3 eV is 68% above theirs."}, "in_ωB97M-V": {"dipole_moment_D": 4.16, "mean_polarisability_Å³": 9.0}, "atoms_in_ωB97X-D3(BJ)_Å": "Ru 0.000 0.000 0.000; H -0.774 -1.318 -0.324; F -0.677 -0.193 -3.066; P 0.477 -0.165 -2.002; F 1.383 0.896 -2.738; F 1.236 -1.442 -2.508", "run_times": ["ωB97X-D3(BJ) relaxations of a neutral species, with its vibrations, and its single points in four functionals and with spin–orbit coupling, and its ions at that structure, its Hartree–Fock orbitals and its dipole in small fields, in PySCF (6 atoms): 1,316 s on 4 vCPUs (Intel Xeon).", "ωB97X-D3(BJ) single points of a neutral and its cation, with the neutral's Hartree–Fock orbitals and G0W0 levels, in PySCF (6 atoms): 93 s on 4 vCPUs (Intel Xeon)."]}